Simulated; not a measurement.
{"formula": "YNi3CuAl", "space_group": "P2/m", "property": "Bader charges", "method": {"name": "r²SCAN, with Bader's analysis of the density", "program": "our DFT code", "known_error": "In our tests on over 100 crystals, our DFT code's and VASP's mean charges of an element differed by 0.01 e in the median, and by about 0.3 e at most, in perchlorates, where our DFT code's match a calculation with all the electrons."}, "notes": ["Sites are numbered by element in the order of the structure's list, and are given only where an element's atoms differ by 0.05 e or more.", "A Bader charge is not an oxidation state: in a salt it's usually smaller, and in an alloy it also counts how the atoms share the space.", "Our own script averages the atoms' charges, and gives any maximum of the density on a bond between two like atoms of a non-metal or metalloid to those atoms.", "Electrons between the atoms, as in an electride, count as an atom's unless the density has a maximum there."], "values": {"mean_charges_e": {"Y": 1.71, "Ni": -0.9, "Cu": -0.66, "Al": 1.65}, "charges_of_unlike_sites_e": {"Ni1": -0.85, "Ni2": -0.93}, "mean_basin_volumes_Å3": {"Y": 14.6, "Ni": 15.6, "Cu": 15.7, "Al": 7.6}}, "structure": {"cell": {"a": 4.874, "b": 4.002, "c": 4.969, "beta": 118.98}, "sites": [["Y", "1a", 0, 0, 0], ["Ni", "1f", 0, 0.5, 0.5], ["Ni", "2m", 0.3284, 0, 0.6577], ["Cu", "1e", 0.5, 0.5, 0], ["Al", "1h", 0.5, 0.5, 0.5]], "relaxed_in": "r²SCAN", "starting_structure": "a calculated one, made by putting other elements into a structure from the Materials Project or the Crystallography Open Database and relaxing it with the learned potential PET-OMat"}, "ground_state": {"method": "r²SCAN", "program": "our DFT code", "energy_above_hull_meV_per_atom": 8, "magnetic_order": "none"}, "run_times": {"this_property": ["Our DFT code, r²SCAN single point with Bader charges (6 atoms, 1,100 k-points): 44 s on 4 vCPUs (AMD EPYC)."]}}